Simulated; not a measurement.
{"formula": "C14H10N2O9Zn", "space_group": "C2/c", "property": "band gap", "method": {"name": "HSE06, without phonons or spin–orbit coupling, but for the values that name the coupling", "program": "dft", "known_error": "In our tests on crystals of molecules or rare-gas atoms, HSE06's gap was 2 to 4.6 eV narrower than our G₀W₀'s and 3.8 narrower than one measured band gap, though 0.3 above one edge of absorption."}, "values": {"band_gap_eV": 4.37, "gap_type": "direct", "valence_top_at": "Γ", "conduction_bottom_at": "Γ", "least_direct_gap_eV": 4.37, "band_gap_with_spin_orbit_eV": 4.37}, "structure": {"cell": {"a": 17.948, "b": 6.897, "c": 12.433, "beta": 112.9}, "sites": [["N", "8f", 0.099, 0.1941, 0.3545], ["H", "8f", 0.0059, 0.2989, 0.6876], ["H", "8f", 0.0961, 0.3827, 0.0656], ["H", "8f", 0.1611, 0.0213, 0.6268], ["H", "8f", 0.16, 0.188, 0.2445], ["H", "8f", 0.2213, 0.4187, 0.9202], ["Zn", "4e", 0, 0.3423, 0.25], ["C", "8f", 0.0288, 0.2203, 0.4858], ["C", "8f", 0.0994, 0.1489, 0.4599], ["C", "8f", 0.1626, 0.049, 0.5423], ["C", "8f", 0.1615, 0.1427, 0.3286], ["C", "8f", 0.2027, 0.4992, 0.1257], ["C", "8f", 0.2275, 0.0419, 0.4071], ["C", "8f", 0.2277, -0.0065, 0.5157], ["O", "4e", 0, 0.6231, 0.25], ["O", "8f", 0.0275, 0.184, 0.5823], ["O", "8f", 0.0244, 0.317, 0.0967], ["O", "8f", 0.1427, 0.4133, 0.0409], ["O", "8f", 0.2021, 0.4573, 0.7204]], "relaxed_in": "r²SCAN+rVV10", "starting_structure": "a measured one from the Crystallography Open Database"}, "ground_state": {"method": "r²SCAN+rVV10", "program": "dft", "energy_above_hull_meV_per_atom": 180, "band_gap_eV": 3.14, "magnetic_order": "none"}, "notes_on_the_results": {"notes": ["Spin–orbit coupling doesn't change the gap in r²SCAN on this structure, and so is taken not to change HSE06's.", "The remaining notes are on the crystal's structure and ground state.", "Its volume ends 6% smaller than in the measured structure from which it began. The calculation leaves out thermal and zero-point expansion."]}, "run_times": {"this_property": ["HSE06 single point with band energies (72 atoms, 12 k-points, bands at 7 k-points): 48 s on 32 vCPUs (Intel Xeon).", "r²SCAN single point, 2 runs (72 atoms): 18 s (16 k-points) and 20 s (72 k-points) on 16 vCPUs (Intel Xeon).", "r²SCAN single point with band energies, 3 runs (72 atoms, 16 k-points): from 16 s (bands at 14 k-points) to 35 s (bands at 51 k-points) on 16 vCPUs (Intel Xeon), summing to 67 s.", "r²SCAN+SOC single point with band energies (72 atoms, 16 k-points, with a search for the band edges over many further k-points): 41 s on 16 vCPUs (Intel Xeon).", "Together these used 65 vCPU-minutes.", "Of these, the runs added for a study of the band edges with spin–orbit coupling (methods run: r²SCAN, r²SCAN+SOC) used 39 vCPU-minutes.", "A calculation may also rest on runs that weren't added for it."]}}